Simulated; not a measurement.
{"formula": "(C4H6O6)(C4H4N2)", "space_group": "P1", "property": "spin–orbit splittings at the band edges", "method": {"name": "r²SCAN with spin–orbit coupling", "program": "dft", "known_error": "In our tests on 11 semiconductors with no atom heavier than tellurium, r²SCAN's split-off energies were typically 5% under the measured ones (in Carrier and Wei, arXiv:cond-mat/0403409), while its gaps are usually too narrow, and its spin splittings have had only one test against measurement (Sakano et al., arXiv:1205.3005)."}, "notes": ["The bands, and so the gap, were made self-consistent with spin–orbit coupling, with no atom moved.", "Coordinates of k are in the reciprocal axes of the conventional cell.", "The remaining notes are on the crystal's structure and ground state.", "In a crystal of molecules, the gap in r²SCAN+rVV10 was typically 35 to 45% narrower than by G₀W₀ in our tests."], "values": {"r²SCAN_gap_without_the_coupling_eV": 3.07, "r²SCAN_gap_with_the_coupling_eV": 3.07, "valence_top_at": "near k = (0.04, 0.5, −0.33)", "conduction_bottom_at": "zone-boundary point k = (0.5, 0, 0)", "valence_spin_splitting_meV": 0, "valence_spin_splitting_coefficient_α_eV_Å": "under 0.05", "conduction_spin_splitting_meV": 0, "conduction_spin_splitting_coefficient_α_eV_Å": "under 0.05"}, "structure": {"cell": {"a": 4.815, "b": 5.304, "c": 9.377, "alpha": 93.84, "beta": 104.36, "gamma": 96.78}, "sites": [["C", "1a", 0, 0, 0], ["C", "1a", 0.0658, 0.7427, 0.1892], ["C", "1a", 0.3297, 0.3497, 0.5664], ["C", "1a", 0.4354, 0.6485, 0.7988], ["C", "1a", 0.4906, 0.2261, 0.4665], ["C", "1a", 0.5702, 0.494, 0.6984], ["C", "1a", 0.8269, 0.1337, 0.0669], ["C", "1a", 0.8956, 0.8785, 0.2562], ["H", "1a", 0.0446, 0.0458, 0.8962], ["H", "1a", 0.0159, 0.5557, 0.5476], ["H", "1a", 0.1641, 0.5864, 0.2403], ["H", "1a", 0.2081, 0.1956, 0.608], ["H", "1a", 0.2557, 0.6309, 0.9607], ["H", "1a", 0.5841, 0.2155, 0.2794], ["H", "1a", 0.6829, 0.3508, 0.7586], ["H", "1a", 0.6885, 0.8076, 0.6148], ["H", "1a", 0.722, 0.287, 0.0159], ["H", "1a", 0.8534, 0.8335, 0.3604], ["O", "1a", 0.1511, 0.5135, 0.4898], ["O", "1a", 0.3399, 0.5129, 0.8945], ["O", "1a", 0.4203, 0.874, 0.7894], ["O", "1a", 0.4546, 0.3054, 0.3347], ["O", "1a", 0.6512, 0.0698, 0.511], ["O", "1a", 0.773, 0.6557, 0.6492], ["N", "1a", 0.1139, 0.8029, 0.0603], ["N", "1a", 0.7748, 0.0717, 0.1939]], "relaxed_in": "r²SCAN+rVV10", "starting_structure": "a measured one from the Crystallography Open Database"}, "ground_state": {"method": "r²SCAN+rVV10", "program": "dft", "energy_above_hull_meV_per_atom": 233, "magnetic_order": "none"}, "notes_on_the_results": {"notes": ["Without the coupling, neither edge is a threefold level that lies clear of the other bands, so no split-off energy is given.", "Spins at the valence edge: the band's two branches lie within 1 meV of each other. Near the zone-boundary point k = (0, 0.5, −0.5) they have no splitting that is linear in k, or one with a coefficient under 0.05 eV Å.", "Spins at the conduction edge: the band's two branches lie within 1 meV of each other. Near the zone-boundary point k = (0.5, 0, 0) they have no splitting that is linear in k, or one with a coefficient under 0.05 eV Å.", "The remaining notes are on the crystal's structure and ground state.", "Its volume ends 8% smaller than in the measured structure from which it began. The calculation leaves out thermal and zero-point expansion.", "Another structure of this formula, a measured one (COD 2015322) in space group P2_1/c, made of separate C₄H₅O₃N molecules, lies 16 meV per atom below the crystal."]}, "run_times": {"this_property": ["r²SCAN single point (26 atoms, 50 k-points): 23 s on 4 vCPUs (Intel Xeon).", "r²SCAN single point (26 atoms, 196 k-points): 24 s on 16 vCPUs (Intel Xeon).", "r²SCAN single point with band energies, 3 runs (26 atoms, 50 k-points): from 6 s (bands at 68 k-points) to 28 s (bands at 156 k-points) on 16 vCPUs, summing to 45 s.", "r²SCAN+SOC single point with band energies (26 atoms, 50 k-points, with a search for the band edges over many further k-points): 78 s on 16 vCPUs (Intel Xeon).", "Together these used 41 vCPU-minutes."]}}